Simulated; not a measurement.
{"formula": "Ti5C4O", "space_group": "Immm", "property": "relaxed structure and formation energy", "method": {"name": "r²SCAN", "program": "dft", "known_error": "On alloys and other crystals with few anions or none in our tests, it missed measured formation enthalpies by 0.05 eV per atom and volumes by 1.5% on average. Its competing phases and elements may have used any of our builds. Put on one zero, their energies agreed within 0.13 meV per atom in nine of ten, but about one magnetic run in fifty ended in another state."}, "notes": ["A learned potential took the relaxation's first steps, and DFT finished it. No distortion of lower symmetry was looked for, except any that an order of spins or orbitals brings, so the crystal may be unstable against one.", "The hull is built from a list of measured and predicted phases of these elements, in the same method. Most of those were relaxed by a learned potential and then loosely by DFT, which in a few left the potential's cell as it was.", "In our tests the cohesive energies of 22 transition metals missed by 0.4 eV per atom on average, and a compound carries its elements' errors in proportion.", "The states at the Fermi level are averaged over about 0.1 eV.", "A label such as Ti1 counts that element's sites, in the structure's order.", "The formation energy is relative to ω-Ti (lower in r²SCAN than its usual form), graphite and O₂ molecules."], "structure": {"cell": {"a": 3.054, "b": 4.308, "c": 15.296}, "sites": [["Ti", "2a", 0, 0, 0], ["Ti", "4i", 0, 0, 0.1993], ["Ti", "4i", 0, 0, 0.3927], ["C", "4j", 0.5, 0, 0.0981], ["C", "4j", 0.5, 0, 0.3019], ["O", "2d", 0.5, 0, 0.5]], "relaxed_in": "r²SCAN", "before_relaxation": {"source": "a calculated one from the Alexandria database", "space_group": "Immm", "cell": {"a": 3.065, "b": 4.326, "c": 15.326}, "sites": [["Ti", "2a", 0, 0, 0], ["Ti", "4i", 0, 0, 0.1995], ["Ti", "4i", 0, 0, 0.3929], ["C", "4j", 0.5, 0, 0.0983], ["C", "4j", 0.5, 0, 0.3014], ["O", "2d", 0.5, 0, 0.5]]}}, "values": {"formation_energy_eV_per_atom": -1.398, "energy_above_hull_meV_per_atom": 9, "cohesive_energy_eV_per_atom": 7.07, "band_gap_eV": 0.0, "states_at_fermi_level_per_eV_per_atom": 0.26, "unenhanced_sommerfeld_coefficient_mJ_per_K2_per_mol_of_atoms": 0.61, "density_g_per_cm3": 5.01, "volume_Å3_per_atom": 10.06, "magnetic_order": "none", "dimensions_of_bonding": 3, "is_polar": false, "nearest_neighbours_Å": {"Ti–C": 2.06, "Ti–O": 2.15}, "neighbours": {"Ti1": "4 C at 2.14 Å and 2 O at 2.15 Å [TiC₄O₂ octahedron]", "Ti2": "6 C (2 at 2.15, 2 at 2.17 and 2 at 2.19 Å) [TiC₆ octahedron]", "Ti3": "4 C (2 at 2.06 and 2 at 2.16 Å) and 2 O at 2.24 Å [TiC₄O₂ octahedron, angles 86 to 95°]", "C1": "6 Ti (2 at 2.14, 2 at 2.16 and 2 at 2.17 Å)", "C2": "6 Ti (2 at 2.06, 2 at 2.15 and 2 at 2.19 Å)", "O": "6 Ti (2 at 2.15 and 4 at 2.24 Å)"}, "shortest_distances_of_other_pairs_Å": {"Ti–Ti": 2.96}, "lowest_mixture_of_other_formulas": [{"formula": "Ti6C5O", "space_group": "C2/m", "share_of_atoms": 0.8, "formation_energy_eV_per_atom": -1.343, "structure_is_by_analogy": true}, {"formula": "Ti3C2O", "space_group": "C2/m", "share_of_atoms": 0.2, "formation_energy_eV_per_atom": -1.662, "structure_is_by_analogy": true}], "energy_above_that_mixture_meV_per_atom": 9}, "notes_on_the_results": {"notes": ["Through their 4 C and 2 O, Ti1 and Ti3 each share edges with 12 Ti, and corners with 6 Ti (Ti–O/C–Ti 173 to 180°). Through its 6 C, Ti2 shares edges with 12 Ti, and corners with 6 Ti (Ti–C–Ti 176 to 179°).", "Another structure of this formula, one built by analogy with a form of Hf₅C₄O, in space group C2/m, lies 2 meV per atom below the crystal, which counts as a tie, and has nearly the same volume.", "The relaxed crystal is itself among the listed phases, one from Alexandria.", "No lower state came from starting with parallel spins."]}, "run_times": {"relaxation_and_ground_state": ["The learned potential PET-MAD, first guess at the structure, which DFT may not use (10 atoms): 13 s on 4 vCPUs (AMD EPYC).", "r²SCAN single point, 5 runs (10 atoms): from 10 s (96 k-points, spin-polarised) to 20 s (960 k-points) on 4 vCPUs (AMD EPYC), summing to 65 s.", "r²SCAN relaxation, 2 runs (10 atoms): 9 s (400 k-points, 6 steps) and 11 s (960 k-points, 4 steps) on 16 vCPUs (AMD EPYC).", "r²SCAN single point with band energies (10 atoms, 480 k-points, bands at 370 k-points): 11 s on 16 vCPUs (AMD EPYC).", "Together these used 13 vCPU-minutes."]}}